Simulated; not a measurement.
{"formula": "LiMnGeO4", "space_group": "Imma", "property": "effective masses", "method": {"name": "r²SCAN+U without spin–orbit coupling or phonons, as the bare bands' conductivity masses, averaged over each edge's carriers at 300 K", "program": "The DFT code and BoltzTraP2 26.3.1", "known_error": "We have no test on magnets, whose masses depend strongly on the functional and the U."}, "notes": ["A carrier's mass is the harmonic mean over directions.", "The distance to the next band is the least at one k-point, among the states within 0.1 eV of the edge.", "The moments are held in their order, which a real crystal may have lost at 300 K. Another order, even of nearly the same energy, can halve or double a heavy mass.", "These masses can depend strongly on the U, and with the same U two codes differed by a quarter in one of our tests. Real carriers in such a crystal may hop as small polarons, which are left out.", "Coordinates of k are in the reciprocal axes of the conventional cell.", "The remaining notes are on the crystal's structure and ground state.", "In our tests on oxides, the gap in r²SCAN with a U missed measured ones by 0.5 eV on average, and was about as often too wide as too narrow.", "r²SCAN+U can choose the wrong magnetic order, or give one to a crystal that really has none."], "caution": "Some of these results are doubtful; see the notes after them.", "values": {"electron_mass_mₑ": 2.3, "electron_masses_by_direction_mₑ": {"along b": 1.3, "along a": 2.7, "along c": 5.2}, "electron_density_of_states_mass_mₑ": 3.5, "effective_density_of_conduction_states_at_300_K_per_cm3": 1.7e+20, "conduction_bottom_at": "near k = (0.5, 0.5, 0.5)", "distance_to_the_next_conduction_band_of_its_spin_eV": 1.66, "hole_mass_mₑ": 2.1, "hole_masses_by_direction_mₑ": {"along c": 1.3, "along b": 2.2, "along a": 4.7}, "hole_density_of_states_mass_mₑ": 3.6, "effective_density_of_valence_states_at_300_K_per_cm3": 1.7e+20, "valence_top_at": "zone-boundary point k = (0, 0.5, 0.5)", "distance_to_the_next_valence_band_of_its_spin_eV": 1.7}, "structure": {"cell": {"a": 5.649, "b": 5.732, "c": 8.77}, "sites": [["Li", "4e", 0, 0.25, 0.6145], ["Mn", "4a", 0, 0, 0], ["Ge", "4c", 0.25, 0.25, 0.25], ["O", "8h", 0, 0.0295, 0.2519], ["O", "8i", 0.2277, 0.25, 0.0283]], "relaxed_in": "r²SCAN+U (U = 1.7 eV on Mn)", "starting_structure": "a guess, made by putting other elements into another crystal's structure, and relaxing or resizing it with learned potentials"}, "ground_state": {"method": "r²SCAN+U", "program": "dft", "energy_above_hull_meV_per_atom": 0, "magnetic_order": "antiferromagnetic"}, "notes_on_the_results": {"notes": ["The gap of these bands, 1.39 eV, is well under HSE06's, 2.92, but HSE06 can overstate the gaps of such compounds, so either may be the nearer."]}, "run_times": {"this_property": ["r²SCAN+U single point with band energies, 6 runs (14 atoms, 300 k-points, spin-polarised): from 18 s (bands at 1 k-point) to 43 s (bands at 320 k-points) on 16 vCPUs (Intel Xeon), summing to 2.9 min.", "BoltzTraP2, band interpolation and Boltzmann transport (14 atoms, 4 bands, 629 irreducible k-points): 12 s on 4 vCPUs (AMD EPYC).", "Together these used 47 vCPU-minutes."]}}